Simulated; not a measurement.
{"material": "amorphous SiO₂/largely crystalline HfO₂ with an oxide layer of 75% Ta and 25% Ba", "family": "dipole layers between amorphous silica and largely crystalline hafnia", "design": {"dopant": "Ta", "codopant": "Ba", "share": 25}, "added_cations_1e14_per_cm2": {"Ba": 1.81, "Ta": 5.44}, "method": "Learned potentials made this structure. NEP89 quenched the two films, and PET-MAD relaxed them, and then, with every mass set to 25 u, melted the middle of the stack at 5000 K, held it at 3200 K for 4.5 ps, cooled it to 1400 K in 9 ps and then to 100 K, and relaxed it. r²SCAN at 500 eV (PAW, Γ point, dipole correction) then relaxed it for up to 12 steps, towards 0.12 eV/Å. Atoms tagged 0 stayed where the potentials put them, and those tagged 2 moved as one body. The undoped stacks' and crystalline oxides' values were calculated beforehand in the DFT code, with the same PAW files. A threshold shift is the vacuum step of a blank, which is the same stack with a layer of HfO₂, less this stack's.", "check_against_measurements": "This method missed its check: for six elements, differences between mean shifts were 0.32 V off, where 0.25 was allowed and predicting no change gives 0.44. That supports a large change's direction, and not its size. The other quantities are unchecked. No measured shift was compared for Ba.", "limits": "There is no silicon channel, gate metal or fixed charge, and the layer was put at the interface by hand. The potentials have no explicit long-range electrostatics. PET-MAD's energies favour large dipoles more than r²SCAN's do, so it probably exaggerates differences between layers. The slab's free faces can set its gap. The melt's height is fixed by an assumed volume for each oxide, which the added thickness mostly repeats.", "note": "This is one small glass. Its step scatters from glass to glass by 0.6 to 1.2 V, depending on the layer, so only the mean of many is a prediction. A state's shares are as the DFT code divides it among the atoms, and another division would give other shares.", "zero_of_the_shifts": "The blank only adds HfO₂ to HfO₂, which should shift nothing, yet its vacuum step lies 0.26 ± 0.05 V from that of the stack with no layer, for an unknown cause. So the zero of these shifts is unsure by about that much, and those from the blank were mostly more negative than the measured ones.", "threshold_shift_of_all_cells_V": {"mean": -0.51, "standard_error": 0.082, "cells": 127, "mean_from_the_stack_with_no_layer": -0.246}, "r2SCAN": {"vacuum_step_hafnia_less_silica_eV": -2.346, "slab_gap_eV": 3.555, "highest_filled_state_shares": {"O": 0.96, "Si": 0.02, "Hf": 0.0, "Ta": 0.01, "Ba": 0.0}, "lowest_empty_state_shares": {"O": 0.41, "Si": 0.0, "Hf": 0.13, "Ta": 0.46, "Ba": 0.0}, "threshold_shift_V": 0.569, "largest_force_left_eV_per_angstrom": 0.109, "dopants": {"Ba": {"effective_coordination_number": 7.06, "oxygen_bond_angstrom": 2.794, "share_of_its_oxygens_on_Si": 0.41, "share_of_its_oxygens_on_Hf": 0.35}, "Ta": {"effective_coordination_number": 5.42, "oxygen_bond_angstrom": 1.964, "share_of_its_oxygens_on_Si": 0.33, "share_of_its_oxygens_on_Hf": 0.48}}, "Si_O_Si_bridges": 43, "oxygens_on_one_Si": 10, "O_O_bonds": 0}, "structure_from_the_learned_potentials": {"cell_angstrom": [10.5, 10.5, 30.0], "elements": "O O Si O Si Si Si O O O O Si O O O O O O O Si O Si O Si O Si Si O O Si O Si O O O O O Si O O Si O Si Si O O Si O O O O Si Si O O O Si O Si O O O O O O O O Si O Si Si O O O O O Hf O O Hf Hf Hf O O Hf O O O O O Hf O O Hf Hf Hf Hf O O O O O Hf O Hf O O O Hf O O O O O O O Hf Hf Hf Hf Hf O Hf Hf O O O O O O Hf O O Hf O O O Hf O O Hf O O O O O O O Ta Ta O O Ba O Ta Ba O O Ta O O O O O Ta O O O Ta", "tags": "1010111001001001011010101001001001000011101110100000010011100111011000101121211111112112222112121211112112212112222211111121211111112111122111111111111111111111111111111", "positions_angstrom": [[4.107, 1.318, 12.379], [4.858, 1.587, 7.555], [4.889, 6.745, 9.437], [4.294, 5.002, 6.633], [0.716, 3.142, 11.199], [2.566, 1.578, 12.885], [2.279, 9.274, 14.375], [9.667, 4.363, 6.037], [8.791, 8.791, 8.181], [1.584, 1.834, 11.644], [9.619, 6.216, 7.701], [8.195, 3.984, 6.658], [4.022, 5.635, 10.217], [8.882, 0.385, 5.086], [7.023, 5.058, 6.302], [10.402, 2.926, 9.813], [2.601, 3.229, 5.821], [6.501, 2.405, 13.208], [6.272, 0.92, 10.727], [2.325, 1.642, 5.922], [1.243, 8.453, 13.439], [7.65, 1.052, 5.932], [3.804, 1.399, 9.914], [9.894, 7.629, 8.437], [5.537, 7.773, 10.489], [5.708, 5.776, 6.89], [1.197, 8.036, 6.161], [10.147, 6.606, 12.442], [0.794, 8.129, 7.759], [0.125, 5.529, 6.607], [6.192, 8.561, 13.026], [8.999, 10.402, 8.186], [2.305, 1.253, 7.525], [3.532, 4.786, 12.692], [0.942, 1.291, 5.18], [7.701, 0.554, 7.484], [5.988, 5.991, 8.477], [3.509, 1.893, 8.432], [7.767, 6.908, 11.544], [10.202, 3.427, 12.439], [2.895, 5.374, 11.317], [0.524, 9.231, 5.309], [6.72, 8.142, 11.544], [4.942, 1.761, 11.025], [1.533, 5.918, 14.005], [8.339, 3.732, 8.255], [1.191, 6.979, 12.831], [3.242, 3.494, 8.442], [4.696, 9.592, 6.998], [5.389, 7.23, 6.228], [7.774, 2.646, 5.879], [4.857, 0.524, 6.297], [4.173, 8.086, 6.906], [9.2, 5.138, 10.315], [3.883, 7.493, 8.399], [3.593, 0.827, 5.313], [8.921, 3.641, 9.765], [2.268, 0.277, 13.774], [9.246, 6.53, 11.072], [1.544, 5.079, 7.267], [6.196, 0.616, 5.398], [8.531, 0.872, 12.308], [1.728, 4.365, 10.888], [10.006, 7.519, 10.039], [0.556, 6.672, 5.54], [8.918, 0.527, 9.678], [2.201, 6.822, 11.596], [10.387, 0.167, 5.666], [2.803, 8.039, 6.045], [2.924, 4.26, 7.036], [7.831, 0.42, 10.902], [10.269, 0.291, 7.276], [5.087, 2.757, 21.665], [8.508, 1.01, 22.127], [6.108, 4.506, 23.09], [3.351, 0.886, 20.271], [1.833, 6.252, 24.067], [4.91, 6.289, 21.521], [1.661, 9.387, 15.857], [1.267, 6.022, 20.316], [8.779, 7.918, 19.989], [0.555, 3.32, 17.355], [5.197, 3.366, 11.15], [8.53, 7.865, 22.107], [9.518, 1.003, 23.845], [2.121, 9.825, 18.435], [10.226, 2.451, 19.369], [6.106, 1.005, 23.098], [8.304, 2.753, 24.192], [3.163, 8.004, 24.028], [6.996, 6.258, 22.472], [3.569, 4.087, 16.494], [6.202, 8.732, 15.811], [1.833, 9.749, 24.071], [4.09, 8.098, 22.257], [6.996, 2.754, 22.472], [1.609, 2.502, 20.383], [8.302, 6.248, 24.187], [4.913, 3.879, 14.492], [0.532, 7.869, 20.694], [10.12, 9.664, 19.123], [2.583, 9.739, 22.24], [9.52, 4.504, 23.832], [5.279, 8.86, 18.527], [5.55, 4.836, 16.25], [3.159, 1.001, 24.018], [0.082, 2.746, 23.129], [1.213, 5.039, 18.411], [6.996, 9.755, 22.475], [8.46, 4.59, 22.0], [2.491, 6.228, 22.125], [8.302, 9.749, 24.198], [0.081, 6.251, 23.131], [0.08, 9.749, 23.14], [6.106, 8.005, 23.099], [0.793, 4.499, 24.905], [4.068, 4.471, 22.19], [4.158, 1.025, 22.25], [3.205, 4.58, 18.416], [9.165, 4.109, 19.955], [5.067, 7.082, 19.444], [4.469, 0.801, 17.488], [9.518, 8.004, 23.841], [0.352, 10.065, 17.152], [3.161, 4.505, 24.017], [5.112, 9.794, 21.684], [3.48, 8.504, 20.314], [0.6, 0.773, 20.897], [7.782, 2.651, 20.419], [2.179, 2.66, 18.437], [1.498, 9.55, 20.424], [9.121, 3.886, 17.671], [0.793, 1.004, 24.914], [8.961, 0.831, 20.061], [6.971, 6.821, 20.376], [6.557, 3.215, 16.669], [3.163, 4.113, 20.365], [1.832, 2.75, 24.065], [0.792, 7.998, 24.912], [7.865, 8.151, 18.228], [8.196, 2.172, 16.605], [3.058, 6.428, 19.227], [0.521, 4.214, 20.919], [2.609, 2.644, 22.236], [5.166, 5.496, 18.184], [5.577, 6.158, 13.028], [4.042, 6.185, 15.202], [7.626, 4.571, 12.947], [2.81, 4.567, 14.669], [3.966, 10.23, 18.793], [1.146, 4.196, 15.706], [9.302, 9.157, 16.279], [5.082, 0.912, 14.891], [8.052, 0.627, 18.157], [7.558, 9.479, 16.908], [9.3, 5.522, 14.831], [3.804, 8.72, 14.37], [9.624, 6.068, 19.717], [8.395, 2.7, 12.892], [7.412, 0.572, 15.737], [2.542, 2.778, 13.972], [8.839, 2.849, 14.785], [8.007, 2.907, 10.853], [7.618, 9.325, 10.968], [5.387, 7.459, 14.446], [7.767, 9.726, 20.567], [10.418, 1.445, 16.765], [6.68, 6.239, 15.424], [5.728, 4.233, 12.791]]}, "structure_after_r2SCAN": {"cell_angstrom": [10.5, 10.5, 30.0], "elements": "O O Si O Si Si Si O O O O Si O O O O O O O Si O Si O Si O Si Si O O Si O Si O O O O O Si O O Si O Si Si O O Si O O O O Si Si O O O Si O Si O O O O O O O O Si O Si Si O O O O O Hf O O Hf Hf Hf O O Hf O O O O O Hf O O Hf Hf Hf Hf O O O O O Hf O Hf O O O Hf O O O O O O O Hf Hf Hf Hf Hf O Hf Hf O O O O O O Hf O O Hf O O O Hf O O Hf O O O O O O O Ta Ta O O Ba O Ta Ba O O Ta O O O O O Ta O O O Ta", "tags": "1010111001001001011010101001001001000011101110100000010011100111011000101121211111112112222112121211112112212112222211111121211111112111122111111111111111111111111111111", "positions_angstrom": [[4.127, 1.192, 12.349], [4.858, 1.587, 7.555], [4.862, 6.7, 9.437], [4.294, 5.002, 6.633], [0.744, 2.962, 11.177], [2.574, 1.375, 12.845], [2.322, 9.069, 14.372], [9.667, 4.363, 6.037], [8.791, 8.791, 8.181], [1.568, 1.615, 11.615], [9.619, 6.216, 7.701], [8.195, 3.984, 6.658], [4.022, 5.548, 10.194], [8.882, 0.385, 5.086], [7.023, 5.058, 6.302], [10.406, 2.808, 9.794], [2.601, 3.229, 5.821], [6.524, 2.242, 13.2], [6.279, 0.802, 10.706], [2.325, 1.642, 5.922], [1.263, 8.236, 13.484], [7.65, 1.052, 5.932], [3.797, 1.339, 9.892], [9.894, 7.629, 8.437], [5.494, 7.68, 10.547], [5.708, 5.776, 6.89], [1.197, 8.036, 6.161], [10.141, 6.467, 12.451], [0.794, 8.129, 7.759], [0.125, 5.529, 6.607], [6.216, 8.379, 13.083], [8.999, 10.402, 8.186], [2.305, 1.253, 7.525], [3.571, 4.611, 12.691], [0.942, 1.291, 5.18], [7.701, 0.554, 7.484], [5.988, 5.991, 8.477], [3.509, 1.893, 8.432], [7.76, 6.762, 11.515], [10.25, 3.262, 12.436], [2.931, 5.202, 11.31], [0.524, 9.231, 5.309], [6.711, 7.996, 11.577], [4.95, 1.646, 10.992], [1.525, 5.683, 14.006], [8.339, 3.732, 8.255], [1.19, 6.773, 12.852], [3.242, 3.494, 8.442], [4.696, 9.592, 6.998], [5.389, 7.23, 6.228], [7.774, 2.646, 5.879], [4.857, 0.524, 6.297], [4.173, 8.086, 6.906], [9.291, 5.05, 10.313], [3.883, 7.493, 8.399], [3.593, 0.827, 5.313], [8.944, 3.573, 9.754], [2.345, 0.047, 13.716], [9.262, 6.446, 11.059], [1.544, 5.079, 7.267], [6.196, 0.616, 5.398], [8.527, 0.744, 12.295], [1.798, 4.15, 10.886], [9.988, 7.477, 10.044], [0.556, 6.672, 5.54], [8.91, 0.45, 9.701], [2.198, 6.624, 11.62], [10.387, 0.167, 5.666], [2.803, 8.039, 6.045], [2.924, 4.26, 7.036], [7.822, 0.272, 10.902], [10.269, 0.291, 7.276], [5.114, 2.37, 21.689], [8.536, 0.635, 22.15], [6.132, 4.123, 23.114], [3.402, 0.505, 20.279], [1.857, 5.869, 24.091], [4.941, 5.897, 21.551], [1.725, 9.219, 15.856], [1.294, 5.652, 20.35], [8.803, 7.553, 20.001], [0.594, 3.013, 17.351], [5.228, 3.244, 11.127], [8.557, 7.49, 22.13], [9.542, 0.62, 23.869], [2.155, 9.452, 18.446], [10.252, 2.08, 19.406], [6.13, 0.622, 23.122], [8.328, 2.37, 24.216], [3.187, 7.621, 24.053], [7.02, 5.875, 22.496], [3.53, 3.847, 16.495], [6.253, 8.469, 15.844], [1.858, 9.366, 24.095], [4.113, 7.711, 22.282], [7.021, 2.372, 22.497], [1.635, 2.142, 20.404], [8.326, 5.865, 24.212], [4.873, 3.626, 14.489], [0.568, 7.512, 20.715], [10.162, 9.341, 19.15], [2.614, 9.362, 22.269], [9.544, 4.121, 23.856], [5.278, 8.466, 18.532], [5.539, 4.543, 16.244], [3.183, 0.619, 24.042], [0.106, 2.363, 23.153], [1.244, 4.672, 18.454], [7.021, 9.373, 22.5], [8.482, 4.223, 22.032], [2.521, 5.85, 22.158], [8.326, 9.367, 24.222], [0.105, 5.868, 23.156], [0.104, 9.366, 23.164], [6.13, 7.622, 23.123], [0.818, 4.116, 24.929], [4.092, 4.084, 22.219], [4.18, 0.638, 22.273], [3.252, 4.212, 18.458], [9.192, 3.743, 19.969], [5.08, 6.708, 19.473], [4.495, 0.403, 17.441], [9.543, 7.621, 23.865], [0.396, 9.77, 17.171], [3.185, 4.122, 24.041], [5.142, 9.408, 21.714], [3.509, 8.12, 20.347], [0.654, 0.407, 20.94], [7.803, 2.287, 20.457], [2.206, 2.312, 18.449], [1.541, 9.186, 20.439], [9.157, 3.539, 17.72], [0.817, 0.621, 24.938], [8.99, 0.472, 20.078], [6.999, 6.462, 20.397], [6.574, 2.917, 16.609], [3.182, 3.741, 20.409], [1.856, 2.368, 24.089], [0.816, 7.615, 24.936], [7.919, 7.828, 18.238], [8.233, 1.898, 16.557], [3.081, 6.047, 19.265], [0.544, 3.847, 20.953], [2.636, 2.258, 22.265], [5.2, 5.124, 18.218], [5.608, 5.97, 13.057], [4.055, 5.945, 15.224], [7.64, 4.404, 12.996], [2.799, 4.329, 14.666], [4.0, 9.867, 18.778], [1.125, 3.935, 15.708], [9.376, 8.822, 16.304], [5.212, 0.557, 14.784], [8.054, 0.295, 18.178], [7.637, 9.189, 16.935], [9.308, 5.337, 14.874], [3.832, 8.484, 14.383], [9.65, 5.704, 19.748], [8.437, 2.572, 12.864], [7.531, 0.259, 15.716], [2.498, 2.575, 13.93], [8.867, 2.65, 14.788], [8.032, 2.851, 10.858], [7.599, 9.189, 10.996], [5.408, 7.216, 14.485], [7.798, 9.359, 20.596], [10.428, 1.134, 16.781], [6.68, 5.956, 15.473], [5.73, 4.035, 12.809]]}, "run_times": ["melt and quench of 2 cells with the learned potential PET-MAD, 64 runs (169 atoms): 2,035 to 5,130 s each on 4 vCPUs (AMD EPYC, Intel Xeon).", "r²SCAN relaxation, 128 runs (169 atoms): 124 to 1,449 s each on 16 vCPUs (AMD EPYC, Intel Xeon).", "HSE06 single point, 4 runs (169 atoms): 440 to 736 s each on 16 vCPUs (AMD EPYC, Intel Xeon)."]}